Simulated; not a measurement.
{"series": "Zn adatoms on faces of Au", "what_changes": "the face", "about": "These values are gathered from the members' own records, and the series may have further members that aren't given here. A pair of members is compared in the methods that have both. The methods disagree on it if two put it in opposite orders, each by more than any stated margin, and it's otherwise too close to tell if one is within that margin. Signs are counted likewise. A percentage is null where the mean size is within the margin. Agreement between methods doesn't show that they're right.", "quantities": [{"quantity": "barrier for hopping, in the easiest direction, in eV", "methods_and_checks": ["Plane-wave PAW in the DFT code. Sites and paths were searched on a learned potential that was corrected to each member's first method, and were converged in every semilocal one, while any hybrid's values are single points. A barrier for hopping is the highest saddle on the lowest route that was found from the adatom's lowest site to a copy of it, less that site's energy. On flat faces, mostly of metals, r²SCAN+rVV10's barriers have a median error of 26% against 87 measurements, which misses our mark of 20%."], "members": [{"member": "Au(100)", "note": "Its own record lists a doubt."}, {"member": "Au(111)", "r²SCAN+rVV10": 0.099, "PBEsol": 0.107, "RPBE": 0.08}]}, {"quantity": "barrier for exchange with a surface atom, in eV", "methods_and_checks": ["Plane-wave PAW in the DFT code. Sites and paths were searched on a learned potential that was corrected to each member's first method, and were converged in every semilocal one, while any hybrid's values are single points. In an exchange the adatom takes a surface atom's place, and that atom becomes the adatom. On flat faces, mostly of metals, r²SCAN+rVV10's barriers have a median error of 26% against 87 measurements, which misses our mark of 20%."], "members": [{"member": "Au(100)", "note": "Its own record lists a doubt.", "r²SCAN+rVV10": 0.267, "PBEsol": 0.332, "RPBE": 0.12}, {"member": "Au(111)", "r²SCAN+rVV10": 0.56, "PBEsol": 0.72, "RPBE": 0.315}], "agreement": {"margin": 0.02, "all methods": {"on_each_member's_sign": {"agree": 2, "disagree": 0}, "on_each_pair's_order": {"agree": 1, "disagree": 0}}, "PBEsol against r²SCAN+rVV10": {"on_each_member's_sign": {"agree": 2, "disagree": 0}, "on_each_pair's_order": {"agree": 1, "disagree": 0}, "mean_difference": 0.112, "mean_absolute_difference_as_percent_of_the_mean_size": 27.2, "mean_absolute_difference_in_changes_between_members_as_percent_of_their_mean_size": 32.4}, "RPBE against r²SCAN+rVV10": {"on_each_member's_sign": {"agree": 2, "disagree": 0}, "on_each_pair's_order": {"agree": 1, "disagree": 0}, "mean_difference": -0.196, "mean_absolute_difference_as_percent_of_the_mean_size": 47.4, "mean_absolute_difference_in_changes_between_members_as_percent_of_their_mean_size": 33.4}}}, {"quantity": "adsorption energy, in eV", "methods_and_checks": ["Plane-wave PAW in the DFT code. Sites and paths were searched on a learned potential that was corrected to each member's first method, and were converged in every semilocal one, while any hybrid's values are single points. An adsorption energy is from the clean slab and the free atom, and is negative where the atom binds. Against 26 measured adsorption energies of metal atoms, nearly all on metals, r²SCAN+rVV10's median error is 26% (0.53 eV; always guessing the measured median gives 15%), and it binds too strongly in 21. That misses our mark of 10%."], "members": [{"member": "Au(100)", "note": "Its own record lists a doubt.", "r²SCAN+rVV10": -2.066, "PBEsol": -1.981, "RPBE": -1.105}, {"member": "Au(111)", "r²SCAN+rVV10": -1.414, "PBEsol": -1.391, "RPBE": -0.619}], "agreement": {"margin": 0.02, "all methods": {"on_each_member's_sign": {"agree": 2, "disagree": 0}, "on_each_pair's_order": {"agree": 1, "disagree": 0}}, "PBEsol against r²SCAN+rVV10": {"on_each_member's_sign": {"agree": 2, "disagree": 0}, "on_each_pair's_order": {"agree": 1, "disagree": 0}, "mean_difference": 0.054, "mean_absolute_difference_as_percent_of_the_mean_size": 3.1, "mean_absolute_difference_in_changes_between_members_as_percent_of_their_mean_size": 9.5}, "RPBE against r²SCAN+rVV10": {"on_each_member's_sign": {"agree": 2, "disagree": 0}, "on_each_pair's_order": {"agree": 1, "disagree": 0}, "mean_difference": 0.878, "mean_absolute_difference_as_percent_of_the_mean_size": 50.5, "mean_absolute_difference_in_changes_between_members_as_percent_of_their_mean_size": 25.5}}}]}